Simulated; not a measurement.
{"material": "amorphous Si₈₄Ca₁₆ oxide", "family": "silicate glasses and oxynitrides", "design": {"base": "Si", "second": "Ca", "second_percent": 16, "third": null, "third_percent": 0, "fourth": null, "fourth_percent": 0, "nitrogen": 0}, "nominal_atomic_percent": {"Ca": 5.63, "O": 64.79, "Si": 29.58}, "method": "One cell of this glass, which learned potentials quenched from the melt and DFT then relaxed. One cell's values scatter about the glass's. Springs kept the hot anions from pairing. So fast a quench leaves more disorder than a real glass has, and the composition may really crystallise or unmix. VASP then calculated the cells in r²SCAN+rVV10 at one k-point, without spin. A cell counts as relaxed if no force is over 0.15 eV/Å. A learned potential proposes how the ions follow a strain or a field, and directions in which it slides are pinned. That can leave one cell's modulus a fifth too high. The moduli are Voigt's averages, an upper bound. Neighbours are counted within 1.32 times the cation's usual distance to its three nearest anions, and their means are over the cations. The mean bond length averages each kind of bond's median. The formation energy is from the elements' crystals and molecules, whose runs had their own cutoff and k-meshes, with no correction. The electrons' responses are plain r²SCAN's. The spectrum is of independent electrons on a finer mesh, with the empty bands raised by HSE06's shift. Tauc's line is fitted where α is 30,000 to 200,000 per cm, and no gap is given where it ends well below the cells' lowest transitions. The index is at 633 nm, from ε∞ in a finite field, with that spectrum's dispersion.", "check_against_measurements": {"summary": "Against measurements on dense films and bulk glasses of oxides and oxynitrides, this method's mean error, and its root-mean-square error in a change, were: density 1% low and 5% (45 cases); Young's modulus 18% low and 21% (29 cases); index 1% high and 3% (34 cases); dielectric constant κ 3% low and 37% (76 cases); Tauc gap 13% low and 23% (31 cases, and 1 with no value). Over amorphous materials of all sorts, they were 1% high and 2% for 50 bond lengths, and 1% high and 13% for 53 coordination numbers. No formation energy or thermal conductivity was compared.", "properties": {"density": {"bar": "met", "least_change_taken_as_resolved": "12%"}, "Young's modulus": {"bar": "missed, with an error in a change of 21% (23% among films), against a bar of 11% and 64% for predicting no change", "least_change_taken_as_resolved": "26%"}, "refractive index": {"bar": "missed, with an error in a change of 4.1% among films, against a bar of 3.5% and 19% for predicting no change", "least_change_taken_as_resolved": "7%"}, "dielectric constant κ": {"bar": "missed, with an error in a change of 37% (45% among films), against a bar of 15% and 90% for predicting no change", "least_change_taken_as_resolved": "57%"}, "Tauc gap": {"bar": "missed, with an error in a change of 23%, against a bar of 9% and 39% for predicting no change", "least_change_taken_as_resolved": "26%"}, "mean bond length": {"bar": "missed, with an error in a change of 2.7% among films, against a bar of 2% and 22% for predicting no change", "least_change_taken_as_resolved": "4%"}, "mean coordination number": {"bar": "missed, with an error in a change of 13% (15% among films), against a bar of 10% and 69% for predicting no change", "least_change_taken_as_resolved": "17%"}}}, "atoms_in_the_cell": {"Ca": 6, "O": 64, "Si": 29}, "density_g_per_cm3": 2.466, "youngs_modulus_gpa": 58.116, "mean_coordination": 4.229, "mean_bond_length_angstrom": 1.781, "formation_energy_ev_per_atom": -3.026, "static_dielectric_constant": 5.409, "refractive_index": 1.531, "tauc_gap_ev": 6.82, "bulk_modulus_gpa": 33.792, "shear_modulus_gpa": 23.948, "electronic_dielectric_constant": 2.316, "hse06_gap_between_levels_at_gamma_ev": 5.057, "failures": [], "structure_from_the_learned_potential": {"cubic_cell_side_angstrom": 11.2, "positions_angstrom": {"Ca": [[9.706, 10.208, 1.056], [8.888, 4.025, 7.923], [0.614, 5.754, 7.087], [1.217, 0.933, 2.316], [4.989, 1.836, 1.001], [5.891, 3.414, 6.36]], "O": [[7.358, 10.019, 3.165], [7.76, 4.725, 6.174], [10.552, 5.622, 1.145], [9.614, 6.134, 7.652], [5.152, 8.582, 2.862], [3.628, 3.672, 9.274], [10.186, 3.971, 10.299], [7.31, 5.008, 3.617], [1.601, 2.013, 9.228], [1.466, 4.383, 0.162], [3.1, 10.466, 10.485], [11.001, 2.422, 1.011], [7.65, 8.011, 7.663], [9.873, 2.359, 5.291], [6.899, 7.04, 5.249], [4.606, 1.605, 5.482], [6.154, 5.726, 0.237], [2.541, 8.267, 6.106], [11.013, 3.712, 7.218], [8.424, 0.286, 5.16], [4.119, 10.125, 5.38], [7.826, 2.161, 7.062], [0.782, 10.642, 0.616], [5.833, 10.481, 1.019], [1.257, 2.725, 5.156], [7.295, 2.524, 4.545], [10.354, 8.073, 0.264], [8.093, 10.21, 10.842], [8.158, 6.589, 9.806], [9.229, 9.047, 4.767], [5.075, 8.112, 6.864], [5.248, 4.976, 7.729], [2.897, 2.42, 7.016], [1.992, 5.954, 4.885], [2.693, 0.97, 4.293], [0.327, 7.863, 4.929], [0.806, 10.768, 9.12], [10.171, 7.836, 2.696], [2.59, 5.631, 7.785], [0.206, 1.127, 7.073], [0.22, 6.217, 9.911], [6.351, 8.225, 10.951], [10.023, 0.657, 2.573], [4.24, 6.067, 3.599], [2.22, 4.57, 2.665], [8.779, 1.89, 0.411], [6.337, 2.936, 2.136], [2.622, 8.06, 3.388], [5.622, 10.373, 9.647], [4.061, 6.14, 9.898], [3.568, 9.954, 7.946], [4.11, 1.154, 9.006], [4.034, 4.404, 0.767], [3.921, 7.009, 1.178], [8.958, 3.227, 2.685], [10.052, 8.291, 8.926], [3.59, 3.761, 4.792], [8.199, 6.951, 1.207], [1.311, 8.567, 10.148], [9.355, 6.345, 4.69], [10.302, 1.505, 9.513], [6.831, 9.568, 5.724], [4.965, 0.051, 3.214], [2.765, 2.272, 1.382]], "Si": [[4.014, 7.435, 2.73], [6.579, 9.833, 10.851], [7.219, 6.878, 11.098], [4.113, 10.75, 9.242], [2.895, 2.352, 5.376], [0.054, 5.022, 10.997], [6.627, 8.114, 6.416], [11.113, 7.811, 10.041], [4.531, 5.846, 0.184], [0.013, 2.518, 6.185], [1.914, 7.589, 4.784], [7.839, 5.736, 4.982], [3.024, 5.036, 3.992], [7.394, 3.437, 3.183], [3.06, 2.352, 8.611], [7.971, 10.053, 4.704], [8.359, 1.839, 5.602], [8.848, 7.254, 8.445], [5.838, 10.02, 2.579], [2.573, 3.854, 1.234], [1.498, 10.16, 10.469], [0.425, 1.054, 8.662], [4.181, 0.327, 4.617], [9.79, 7.018, 1.367], [3.838, 9.107, 6.604], [10.035, 7.744, 4.313], [10.105, 2.42, 10.803], [3.899, 5.178, 8.543], [9.588, 2.012, 1.884]]}}, "structure_relaxed_by_dft": {"cubic_cell_side_angstrom": 11.187, "positions_angstrom": {"Ca": [[9.68, 10.192, 1.178], [8.796, 4.111, 7.88], [0.699, 5.684, 7.2], [1.315, 0.952, 2.255], [4.993, 2.452, 0.421], [5.857, 3.431, 6.316]], "O": [[7.42, 10.001, 3.17], [7.711, 4.741, 6.083], [10.526, 5.669, 1.152], [9.638, 6.177, 7.504], [5.233, 8.496, 3.028], [3.803, 3.575, 9.432], [10.149, 3.972, 10.306], [7.217, 4.996, 3.526], [1.592, 2.135, 9.223], [1.448, 4.471, 0.157], [3.126, 10.334, 10.569], [11.027, 2.458, 1.021], [7.59, 7.967, 7.598], [9.867, 2.38, 5.279], [6.847, 7.045, 5.164], [4.616, 1.567, 5.506], [6.119, 5.665, 0.126], [2.452, 8.203, 6.181], [10.945, 3.709, 7.262], [8.414, 0.3, 5.192], [3.966, 10.113, 5.45], [7.782, 2.222, 7.013], [0.766, 10.612, 0.63], [5.814, 10.234, 1.06], [1.3, 2.761, 5.251], [7.274, 2.515, 4.465], [10.288, 8.09, 0.226], [8.106, 10.13, 10.916], [8.182, 6.478, 9.687], [9.201, 9.024, 4.858], [5.013, 8.05, 6.803], [5.42, 4.893, 7.912], [3.012, 2.437, 7.074], [1.983, 5.923, 4.921], [2.7, 1.0, 4.29], [0.303, 7.841, 4.82], [0.936, 10.823, 9.123], [10.027, 7.938, 2.65], [2.704, 5.35, 7.765], [0.23, 1.142, 7.083], [0.154, 6.225, 9.86], [6.363, 8.138, 10.745], [10.09, 0.693, 2.628], [4.216, 6.004, 3.583], [2.152, 4.511, 2.714], [8.811, 1.85, 0.442], [6.335, 2.925, 1.994], [2.653, 8.039, 3.443], [5.659, 10.38, 9.679], [3.981, 6.164, 9.894], [3.575, 9.863, 8.03], [4.052, 1.092, 9.121], [3.974, 4.538, 0.834], [3.986, 7.117, 1.203], [8.945, 3.255, 2.657], [9.982, 8.309, 8.867], [3.621, 3.748, 4.816], [8.143, 6.894, 1.119], [1.262, 8.556, 10.094], [9.289, 6.331, 4.552], [10.32, 1.489, 9.526], [6.762, 9.573, 5.697], [4.998, 11.131, 3.307], [2.797, 2.332, 1.245]], "Si": [[4.054, 7.424, 2.794], [6.591, 9.753, 10.865], [7.216, 6.8, 10.961], [4.12, 10.666, 9.324], [2.932, 2.343, 5.421], [0.01, 5.053, 10.983], [6.565, 8.096, 6.352], [11.035, 7.831, 9.989], [4.508, 5.943, 0.192], [0.001, 2.535, 6.207], [1.886, 7.558, 4.805], [7.777, 5.736, 4.872], [2.998, 4.998, 4.015], [7.351, 3.422, 3.09], [3.099, 2.345, 8.668], [7.961, 10.055, 4.733], [8.337, 1.874, 5.56], [8.829, 7.241, 8.339], [5.871, 9.941, 2.634], [2.518, 3.904, 1.241], [1.511, 10.126, 10.484], [0.465, 1.097, 8.671], [4.164, 0.293, 4.639], [9.719, 7.049, 1.337], [3.765, 9.059, 6.648], [9.972, 7.75, 4.276], [10.111, 2.412, 10.805], [4.008, 5.09, 8.617], [9.624, 2.025, 1.914]]}}, "run_times": ["melt and quench on the learned potential PET-MAD-S 1.6 (with VASP's single points, to correct its pressure), 6 runs (99 to 102 atoms): 6,671 to 8,166 s each on 4 vCPUs (AMD EPYC).", "r²SCAN+rVV10 relaxation in VASP, 6 runs (99 to 102 atoms): 306 to 2,117 s each on 16 vCPUs (AMD EPYC, Intel Xeon).", "r²SCAN response to a field in VASP, 4 runs (99 to 102 atoms): 1,452 to 2,694 s each on 16 vCPUs (AMD EPYC).", "r²SCAN response to a field in VASP (again, by damped steps, as the Born charges had missed their sum rule), 2 runs (102 atoms): 1,353 to 2,665 s each on 16 vCPUs (AMD EPYC, Intel Xeon).", "r²SCAN+rVV10 force constants in VASP, 4 runs (99 to 102 atoms): 508 to 914 s each on 16 vCPUs (AMD EPYC, Intel Xeon).", "r²SCAN+rVV10 elastic constants in VASP, 6 runs (99 to 102 atoms): 702 to 1,412 s each on 16 vCPUs (AMD EPYC, Intel Xeon).", "HSE06 levels in VASP, 4 runs (99 to 102 atoms): 134 to 190 s each on 16 vCPUs (AMD EPYC, Intel Xeon).", "r²SCAN optical spectrum in VASP, 4 runs (99 to 102 atoms): 613 to 1,272 s each on 16 vCPUs (AMD EPYC)."]}